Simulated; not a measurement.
{"formula": "TiGeO4", "space_group": "I-4m2", "property": "surface energy and band edges", "of": {"face": "(1 1 2)", "termination": "2 O, with TiGe at 0.93 Å beneath it as cut"}, "method": {"name": "r²SCAN on a slab, with HSE06 for the band edges that are marked so", "program": "dft", "known_error": "In our tests on ten faces, ionisation energies were on average 0.4 eV off in HSE06 and 0.8 in r²SCAN, and up to 1.1 and 1.7 too low (MgO), and seven faces' affinities 0.3 and 0.4 eV off on average, and up to 0.9 and 1.2; the surface energy is untested."}, "notes": ["The band edges are the crystal's own, and leave out the face's states in the gap.", "The cut breaks 7.0 Ge–O (1.89 Å) and 7.0 Ti–O (1.92 Å) bonds per nm², for the two new faces together.", "The slab is bare and stoichiometric. A learned potential (PET-OMat) chose its cut and starting positions, from which r²SCAN relaxed it, with its middle held. A reconstruction may have been missed.", "The remaining notes are on the crystal's structure and ground state.", "The gap in r²SCAN is typically 20 to 30% too narrow, by our tests."], "values": {"surface_energy_J_per_m2": 1.07, "ionisation_energy_eV": 8.4, "electron_affinity_eV": 5.57, "ionisation_energy_hse06_eV": 9.24, "electron_affinity_hse06_eV": 5.21, "gap_at_face_eV": 2.7, "filled_surface_states_above_valence_top_eV": 0.13, "tensile_surface_stress_averaged_over_directions_N_per_m": -3.6, "outer_atoms_move_out_from_slab_middle_A": {"O": {"least": -0.03, "greatest": 0.21}}}, "structure": {"cell": {"a": 3.702, "c": 9.611}, "sites": [["Ti", "2a", 0, 0, 0], ["Ge", "2c", 0, 0.5, 0.25], ["O", "4e", 0, 0, 0.2089], ["O", "4f", 0, 0.5, 0.0539]], "relaxed_in": "r²SCAN", "starting_structure": "a calculated one from the Alexandria database", "slab": {"atoms": 48, "thickness_A": 18.4, "surface_cell": {"a": 5.24, "b": 5.47, "gamma": 90.0}}}, "ground_state": {"method": "r²SCAN", "program": "dft", "energy_above_hull_meV_per_atom": 57, "magnetic_order": "none"}, "run_times": {"this_property": ["The learned potential PET-OMat, first guess at the structure, which DFT may not use (6 atoms): 6 s on 4 vCPUs (AMD EPYC).", "The learned potential PET-OMat, screening and relaxations of candidate slabs, 3 runs (at most 128 atoms): from 48 s (1 face) to 5.4 min (12 faces) on 16 vCPUs (AMD EPYC), summing to 7.2 min.", "r²SCAN relaxation in a fixed cell, 6 runs (cell with vacuum): from 19 s (30 atoms, 15 k-points, 7 steps) to 47 s (54 atoms, 10 k-points, 7 steps) on 16 vCPUs (Intel Xeon), summing to 3.0 min.", "r²SCAN single point, 8 runs: from 10 s (6 atoms, 252 k-points) to 58 s (36 atoms, 18 k-points, cell with vacuum) on 4 vCPUs (Intel Xeon), summing to 4.2 min.", "r²SCAN single point, 5 runs (cell with vacuum): from 23 s (54 atoms, 18 k-points) to 35 s (42 atoms, 36 k-points) on 16 vCPUs, summing to 2.4 min.", "r²SCAN single point with band energies, 3 runs (cell with vacuum): from 44 s (54 atoms, 18 k-points, bands at 21 k-points) to 67 s (42 atoms, 36 k-points, bands at 43 k-points) on 16 vCPUs (Intel Xeon), summing to 2.7 min.", "r²SCAN single point with band energies (6 atoms, 147 k-points, bands at 1 k-point): 5 s on 4 vCPUs (Intel Xeon).", "HSE06 single point with band energies (6 atoms, 147 k-points, bands at 3 k-points): 13 s on 16 vCPUs (Intel Xeon).", "HSE06 single point, 3 runs (cell with vacuum): from 30 s (30 atoms, 9 k-points) to 1.8 min (36 atoms, 8 k-points) on 16 vCPUs, summing to 3.5 min.", "Together these used 5.3 vCPU-hours.", "These runs were for 3 cuts of its faces together."]}}